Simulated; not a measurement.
{"formula": "YFe4Sb2", "space_group": "P4_2/mnm", "property": "magnetocrystalline anisotropy and orbital moments", "method": {"name": "r²SCAN with spin–orbit coupling, in the projected form, by second variation, summed by tetrahedra, without the spins' canting", "program": "dft", "known_error": "On 20 ferromagnetic metals in our tests, given their measured structures and orders, it had the measured easy direction for 16 and the anisotropy constant within a factor of two for 10, but another order can reverse its sign. r²SCAN has no unique form for spins that can tilt. On 60 random magnets with small cells, in the DFT code but with smearing, older PAW data and coarser k-meshes, the spin–orbit part in its multicollinear form, which we trust less, differed from the projected form's by a median of 21%, and had the other sign for 6."}, "notes": ["The anisotropy field is 2K/M, the magnetic hardness is √(K/μ₀M²), and the bound on the energy product is for a coercivity as large as that field.", "The anisotropy is for 0 K, and includes the dipolar energy. We haven't tested the orbital moments against measurements.", "The remaining notes are on the crystal's structure and ground state.", "r²SCAN puts the magnetic metals Cr, Fe and Co too low in energy beside many of their compounds, so one that has been made can seem unstable, most of all where that element is among its competing phases.", "r²SCAN can give a metal moments that are too large, or that the real one lacks, and can choose the wrong order."], "values": {"anisotropy_constant_MJ_per_m3": 0.73, "anisotropy_energy_meV_per_magnetic_atom": 0.14, "easy_axis": "c", "direction_is_clear_of_the_k_point_error": true, "anisotropy_field_T": 1.9, "magnetic_hardness_parameter": 0.97, "bound_on_the_energy_product_kJ_per_m3": 194, "spin_magnetisation_T": 0.99, "orbital_moments_μB": {"spins along c": {"Y": -0.019, "Fe": 0.078}, "spins along a": {"Y": -0.019, "Fe": 0.082}}}, "structure": {"cell": {"a": 7.803, "c": 4.071}, "sites": [["Y", "2a", 0, 0, 0], ["Fe", "8i", 0.126, 0.588, 0], ["Sb", "4f", 0.2862, 0.2862, 0]], "relaxed_in": "r²SCAN", "starting_structure": "a guess, made by putting other elements into a structure that a learned potential had relaxed, and scaling its cell"}, "ground_state": {"method": "r²SCAN", "program": "dft", "energy_above_hull_meV_per_atom": 214, "magnetic_order": "ferromagnetic"}, "notes_on_the_results": {"notes": ["Spin–orbit coupling is added to the collinear state by second variation. In r²SCAN the spin moments within atomic spheres are Y −0.14, Fe 2.77 μB.", "The easy axis is c. Spins at right angles to it, along a, cost 0.141 meV per magnetic atom more, so K = 0.73 MJ/m³, to within about 0.04 from the k-points and how they are summed.", "In meV per magnetic atom, the energy along a less that along c is made of +0.106 from spin–orbit coupling in second variation with smearing, +0.007 from removing the smearing and +0.028 from the dipolar fields between the atoms (without a sample's shape). Half the change in each element's spin–orbit energy is Y +0.014, Fe −0.078, Sb +0.157. That splits what two elements cause together equally between them, and would add up to the first part if second order were exact.", "Orbital moments are means over a site's atoms, projected on orthogonalised (Löwdin) atomic orbitals, in second variation, and positive where parallel to the atom's spin.", "The dipolar part is summed over the spin density of the run without spin–orbit coupling. It leaves out each atom's field on itself, taking an atom to be all the points that lie nearest to it. With touching spheres as the atoms, it would be +0.027 meV per magnetic atom, in place of +0.028.", "In its projected form, r²SCAN sees the spin density only along the direction that is being tested, so a tilt of the spins away from that direction has no exchange field. Symmetry lets the spins cant when they lie along some of these directions. The projected form leaves out the energy of that canting, which can exceed the whole anisotropy, and reverse its sign.", "The finest k-mesh has 1,800 points. The directions' energies are summed on it by tetrahedra, which have no smearing but converge more slowly with the k-mesh. The density, the spin and orbital moments and the elements' shares have a Gaussian smearing of 0.1 eV. The PAW data and the cutoff, of 561 eV, are the defaults of the DFT code."]}, "run_times": {"this_property": ["r²SCAN single point (14 atoms, 225 k-points, spin-polarised): 56 s on 8 vCPUs (Intel Xeon).", "NumPy and SciPy, dipolar sum over the spin density: 16 s on 8 vCPUs (Intel Xeon).", "r²SCAN single point with force-theorem magnetic anisotropy, continued from the converged state (14 atoms, 225 k-points, 1,800-point k-mesh for the non-self-consistent bands, spin-polarised): 9.0 min on 8 vCPUs (Intel Xeon).", "Together these used 82 vCPU-minutes."]}}